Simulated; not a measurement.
{"formula": "Mg3CdTe4", "space_group": "P-4m2", "property": "orbital make-up of the electronic states", "method": {"name": "r²SCAN+rVV10, with Löwdin's projections of the states", "program": "our DFT code", "known_error": "In our tests on 61 crystals, our DFT code and VASP agreed within 0.05 eV on a centre and 1 point on a share nine times in ten, but another choice of orbitals often changes a share by 10 to 60% of itself, and typically moves a centre by 0.1 eV, or by 0.3 for an early metal's d and 0.7 for a metal's p."}, "notes": ["Our DFT code projects the states on free atoms' orbitals, made orthogonal by Löwdin's method, and our own script averages over energy, so counts and shares are approximate.", "A shell's centre is the mean energy of the middle 80% of its filled states, over all its element's atoms, and its marks are the means around their 10% and 90% points. Its count includes its share of the bonds, so a formally empty shell has one too.", "In our tests against measurement (in arXiv:1505.05245 and arXiv:2007.11150), r²SCAN put the d states of Zn and Cd 1.6 to 3.2 eV too high.", "Energies are from the valence-band top, and states are counted down to −17 eV. A shell may have gaps between its marks, so its centre is a mean and needn't be a level. Weight in a distant band can pull a mark far out, and the centre too.", "The shares of the highest filled and the lowest empty state are means over any states that are degenerate with them. Those within 0.3 eV can differ, since a flatter band nearby can outweigh that state.", "These states are calculated without spin–orbit coupling, which would split Te 5p.", "The remaining notes are on the crystal's structure and ground state.", "The gap in r²SCAN+rVV10 is typically 20 to 30% too narrow, by our tests.", "With spin–orbit coupling a gap in r²SCAN+rVV10 is usually too narrow, so it needn't be nearer the real one than the gap without."], "caution": "Some of these results are doubtful; see the notes after them.", "structure": {"cell": {"a": 4.57, "c": 12.902}, "sites": [["Mg", "1a", 0, 0, 0], ["Mg", "2f", 0.5, 0.5, 0.2482], ["Cd", "1d", 0, 0, 0.5], ["Te", "2g", 0, 0.5, 0.1242], ["Te", "2g", 0, 0.5, 0.6286]], "relaxed_in": "r²SCAN+rVV10", "starting_structure": "a calculated one, made by putting other elements into a structure from the Materials Project or the Crystallography Open Database and relaxing it with the learned potential PET-OMat"}, "values": {"filled_shells": {"Cd 4d": {"electrons_per_atom": 10.0, "centre_eV": -7.86, "lower_mark_eV": -8.1, "upper_mark_eV": -7.6}, "Te 5s": {"electrons_per_atom": 1.9, "centre_eV": -10.2, "lower_mark_eV": -10.5, "upper_mark_eV": -8.8}, "Te 5p": {"electrons_per_atom": 5.3, "centre_eV": -1.57, "lower_mark_eV": -3.2, "upper_mark_eV": -0.5}}, "shares_within_0.3_eV_of_the_valence_band_top_percent": {"Te 5p": 95, "Cd 4d": 2, "the rest": 3}, "shares_within_0.3_eV_of_the_conduction_band_bottom_percent": {"Te 5s": 23, "Te 5p": 12, "the rest": 65}, "shares_of_the_highest_filled_state_percent": {"Te 5p": 96, "Cd 4d": 2, "the rest": 2}, "shares_of_the_lowest_empty_state_percent": {"Te 5s": 27, "Te 5p": 5, "the rest": 68}}, "ground_state": {"method": "r²SCAN+rVV10", "program": "our DFT code", "energy_above_hull_meV_per_atom": 2, "magnetic_order": "none"}, "notes_on_the_results": {"notes": ["The rest of the states lies in shells that aren't named, such as most elements' outer s, or in no orbital, as between the atoms. At the conduction-band bottom it is so large that the named shells are a poor description. Most metals' empty p shells aren't projected on, so their neighbours' counts and shares take in part of that weight."]}, "run_times": {"this_property": ["Our DFT code, r²SCAN+rVV10 single point with density of states (8 atoms, 108 k-points, 720-point k-mesh for the density of states): 27 s on 16 vCPUs (Intel Xeon)."]}}